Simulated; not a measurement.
{"formula": "Mn2GaCr3Se8", "space_group": "R-3m", "property": "electric field gradients and quadrupole couplings", "method": {"name": "r²SCAN", "program": "dft", "known_error": "In our tests on 74 crystals, none a known magnet or with a U, 83 quadrupole couplings lay typically 10% from the measured ones, but small ones can be far off, and in four salts with nearly degenerate d orbitals Fe's Mössbauer splittings were mostly 1.6 to 3 times too large."}, "notes": ["The gradients are for atoms at rest. Vzz is the tensor's principal value of largest size. A coupling is the size of eQVzz/h, for the isotope's tabulated quadrupole moment Q (Stone, IAEA, INDC(NDS)-0833, 2021). A site's number counts its element's sites in the structure's order.", "The gradients are those of the magnetic state, whose order, uneven filling of the orbitals or slight distortion can give a site a gradient or an asymmetry that the structure's symmetry forbids. Where it makes a site's atoms differ, the largest is given. An NQR line leaves out the hyperfine field of that order, which would split it.", "The remaining notes are on the crystal's structure and ground state.", "r²SCAN can choose the wrong magnetic order, or give one to a crystal that really has none."], "caution": "The crystal's structure or ground state is in some doubt; see the notes after the results.", "structure": {"cell": {"a": 7.552, "c": 18.51}, "sites": [["Mn", "6c", 0, 0, 0.3757], ["Ga", "3a", 0, 0, 0], ["Cr", "9d", 0.5, 0, 0.5], ["Se", "6c", 0, 0, 0.2387], ["Se", "18h", 0.1536, 0.8464, 0.0881]], "relaxed_in": "r²SCAN", "starting_structure": "a calculated one, made by putting other elements into a structure from the Materials Project or the Crystallography Open Database and relaxing it with the learned potential PET-OMat"}, "values": {"sites": {"Mn": {"Vzz_1e21_V_per_m2": 0.31, "asymmetry": 0.0, "isotope": "55Mn", "quadrupole_coupling_size_MHz": 2.5, "highest_NQR_line_MHz": 0.75}, "Ga": {"Vzz_1e21_V_per_m2": -0.25, "asymmetry": 0.0, "Vzz_axis": "along c", "isotope": "69Ga", "quadrupole_coupling_size_MHz": 1.05, "highest_NQR_line_MHz": 0.524}, "Cr": {"Vzz_1e21_V_per_m2": -1.03, "asymmetry": 0.55, "isotope": "53Cr", "quadrupole_coupling_size_MHz": 3.75, "highest_NQR_line_MHz": 1.97}, "Se1": {"Vzz_1e21_V_per_m2": 1.8, "asymmetry": 0.0}, "Se2": {"Vzz_1e21_V_per_m2": 2.94, "asymmetry": 0.31}}}, "ground_state": {"method": "r²SCAN", "program": "dft", "energy_above_hull_meV_per_atom": 32, "magnetic_order": "antiferromagnetic"}, "notes_on_the_results": {"notes": ["By Löwdin's projections, Ga's p orbital along the axis of Vzz holds 0.59 electrons, and the two across it 0.58 each on average. These counts move charge from anions to cations, so they compare only between sites with like neighbours, and to about 0.03 electron. In our tests an imbalance of under 0.2 electron followed the gradient poorly.", "The remaining notes are on the crystal's structure and ground state.", "Without a U, the gap in r²SCAN of a compound with moments on an open d shell can be several times too narrow."]}, "run_times": {"this_property": ["r²SCAN single point with electric field gradients (28 atoms, 200 k-points, spin-polarised): 66 s on 16 vCPUs (AMD EPYC).", "r²SCAN single point (28 atoms, 200 k-points, spin-polarised): 75 s on 16 vCPUs (AMD EPYC).", "Together these used 38 vCPU-minutes."]}}